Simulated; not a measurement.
{"formula": "TbDyAg2S4", "space_group": "Cmm2", "property": "refractive index and optical absorption", "method": {"name": "r²SCAN by independent particles, moved to HSE06's gap, without excitons, local fields, phonons or spin–orbit coupling", "program": "our DFT code", "known_error": "We have no test with 4f electrons held in the core, and in our tests on 54 other crystals with direct gaps over 1.2 eV, it missed the refractive index measured below the gap by 3% on average."}, "notes": ["The 4f electrons of Tb and Dy are held in the core, so every transition from or to them is missing, and the real crystal can absorb light below these onsets.", "The onsets share the error of HSE06's gap. In our tests on 80 compounds of Cu or Ag, HSE06 missed the measured gap by 0.35 eV on average, and was usually too narrow.", "The remaining notes are on the crystal's structure and ground state.", "Tb and Dy are calculated as trivalent, with their 4f electrons held in the core, so those moments and levels are left out. Their PAW files are pslibrary's, regenerated with an added f projector that was set by agreement with VASP.", "r²SCAN puts Cu's and Ag's filled d levels too high, so such a compound's gap is typically 0.6 to 1.1 eV too narrow, and can close."], "values": {"refractive_index_at_long_wavelengths": 2.58, "electronic_permittivity": 6.67, "refractive_index_at_589_nm": 2.78, "refractive_index_at_589_nm_by_polarisation": {"along a": 2.81, "along b": 2.81, "along c": 2.73}, "birefringence_at_long_wavelengths": 0.084, "birefringence_at_589_nm": 0.081, "abbe_number": null, "onset_of_direct_absorption_at_1_per_μm_eV": 2.75, "onset_above_band_gap_eV": 0.53, "onset_of_direct_absorption_at_10_per_μm_eV": 3.32, "direct_absorption_at_589_nm_per_μm": 0, "efficiency_of_an_ideal_solar_cell_0.5_μm_thick_by_direct_absorption_percent": 6.0}, "structure": {"cell": {"a": 9.249, "b": 9.251, "c": 4.099}, "sites": [["Ag", "4c", 0.25, 0.25, 0], ["Tb", "2a", 0, 0, 0.2294], ["Dy", "2b", 0, 0.5, 0.77], ["S", "4d", 0.2015, 0, 0.7327], ["S", "4e", 0, 0.3003, 0.2662]], "relaxed_in": "r²SCAN", "starting_structure": "a calculated one from the Open Quantum Materials Database"}, "ground_state": {"method": "r²SCAN", "program": "our DFT code", "energy_above_hull_meV_per_atom": 0, "magnetic_order_without_4f_moments": "none"}, "notes_on_the_results": {"notes": ["Every transition is moved up by 0.59 eV, which makes the least direct gap 2.22 eV, as in HSE06. That is also its band gap.", "The transition across r²SCAN's least direct gap, at Γ, is forbidden or nearly so: its Kane energy 2|p|²/m is under 0.01 eV. The first transition at that point whose mean Kane energy is 1 eV or more lies 0.52 eV higher.", "Direct absorption that is under 1 per μm, but can still matter in a thick piece, begins at the least direct gap of 2.22 eV.", "Some polarisation reaches 1 per μm at 2.72 eV, and at 3.06 eV all of them do, a spread of 0.34 eV. By axis, it is first reached at 3.06 eV along a, 3.05 eV along b and 2.72 eV along c.", "Up to 9 eV, the mean ε₂, smoothed by 0.1 eV, has peaks of 6.3 at 3.7 eV, 9.6 at 4.5 eV and 6.9 at 8.0 eV.", "The mean index rises by 0.1981 from 656 to 486 nm, for an Abbe number of 9.0, which doesn't count, since the crystal absorbs at or near those wavelengths.", "Sunlight (AM1.5G) offers 10.3 mA/cm² above the band gap of 2.22 eV, of which a film 500 nm thick on a mirror, with no reflection at its front, absorbs 3.5. With only the radiative loss of a perfect absorber with that gap, a film's efficiency would be 6.0%."]}, "run_times": {"this_property": ["Our DFT code, HSE06 single point with band energies (8 atoms, 54 k-points, bands at 5 k-points): 89 s on 16 vCPUs (Intel Xeon).", "Our DFT code, r²SCAN single point with independent-particle optics (8 atoms, 90 k-points, 45-point k-mesh for the optics, 86 bands, k·p interpolation between the k-points): 38 s on 4 vCPUs (Intel Xeon).", "Our DFT code, r²SCAN single point with independent-particle optics (8 atoms, 90 k-points, 1 k-point for the optics, 24 empty bands): 16 s on 4 vCPUs (Intel Xeon).", "Together these used 27 vCPU-minutes."]}}